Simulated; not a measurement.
{"material": "P6/mmm YSi₂(10-10) on P6₃/mmc Zr(0001)", "family": "joints between two conductors", "design": {"substrate": "Zr", "film": "YSi2 P6/mmm", "fit": 1}, "method": "One abrupt interface between two stoichiometric slabs in vacuum, at 0 K, with the film strained to the substrate. Indices are on the axes of each space group's standard setting. Each crystal was relaxed beforehand in r²SCAN+rVV10 in VASP. The learned potential PET-MAD ranked its faces and endings, and with D3 chose the arrangement, and but for magnetic metals and some other magnets set the film's thinning and inner displacements and each slab's far face, which DFT holds as they are. r²SCAN+rVV10 in our DFT code (PAW, 480 eV, dipole correction) relaxed up to 6 Å on each side of the interface, and the same atoms of each slab alone, for up to three pairs of endings. The values are those of the pair with the highest work of separation less the cost of its two cuts, which is the potential's less what the bare slabs gain in DFT.", "check_against_measurements": {"summary": "The works were compared with published values for 30 pairs. The 6 pairs of solid elements, whose values rest on estimated surface energies, were 0.27 J/m² off (root mean square), but the 24 of a metal on a carbide, nitride or boride, mostly measured as liquid drops and then raised by 28% (the median by which the solid metals' calculated surface energies exceed their liquids' measured surface tensions), were 1.3 J/m² too high on average, and their differences hardly beat predicting none (1.15 against 1.26 J/m²). The work functions of 41 faces, nearly all of elements, were 0.31 eV off, and 0.11 eV too low on average. Works between other compounds, and the distance, are unchecked. About a fifth of the library was added after this comparison: most of its magnets, ordered alloys and semimetals, every crystal of over 24 atoms, and those with Pr, Nd or a noble gas.", "properties": {"work of separation": {"bar": "missed, with an error in a change of 1.18 J/m², against a bar of 0.45 and 1.44 for predicting no change", "least_change_taken_as_resolved": "1.45 J/m²"}, "contact potential": {"bar": "missed, with an error in a change of 0.41 eV, against a bar of 0.30 and 0.82 for predicting no change", "least_change_taken_as_resolved": "0.45 eV"}}}, "warnings": ["Nothing tests how far the two crystals would react in time, or whether this interface could be grown. Other faces, endings or oxygen contents can give very different values."], "substrate": {"formula": "Zr", "space_group": "P6_3/mmc", "lattice_lengths_A": [3.236, 3.236, 5.14], "face": "(0001)", "cells_in_the_ending": 1, "outer_planes_before_relaxing": "Zr, Zr at 2.6 Å", "bare_work_function_eV": 4.39}, "film": {"formula": "YSi2", "space_group": "P6/mmm", "lattice_lengths_A": [4.067, 4.067, 3.975], "face": "(10-10)", "cells_in_the_ending": 1, "outer_planes_before_relaxing": "Si, Y at 1.2 Å, Si at 2.3 Å", "on_the_relaxed_bare_face": "each element's outermost atom lies at a depth of 0.0 Å for Si and 1.1 Å for Y", "note": "The lattice lengths are the unstrained crystal's, and the bare levels the strained film's.", "bare_work_function_eV": 4.6}, "fit": "5 cells of YSi₂(10-10) on 9 of Zr(0001), with [1-213] along [1-100], in 81.6 Å² and 105 atoms; the film is strained by +2.8% and −1.7% in the plane and +0.2% along its normal", "values": {"work_of_separation_J_per_m2": 3.47, "shortest_distance_across_A": 2.62, "contact_potential_eV": 0.21}, "standard_errors": {}, "definitions": {"work_of_separation_J_per_m2": "The energy to part the interface into two relaxed slabs, with the film still strained.", "shortest_distance_across_A": "The shortest distance between an atom of the substrate and one of the film.", "contact_potential_eV": "The film's work function less the substrate's, on the bare faces that join."}, "search": ["the learned potential PET-MAD, with D3's dispersion, relaxed 32 placings, and has a work of separation of 3.66 J/m² for this one", "Zr ends, before relaxing and in one cell of its face, in Zr, Zr at 2.6 Å", "YSi₂ ends, before relaxing and in one cell of its face, in Si, Y at 1.2 Å, Si at 2.3 Å"], "other_endings": [], "bonding": "shortest distance across 2.62 Å (Si–Zr, the film's atom first); contacts within 1.17 times their covalent radii and 0.7 Å of both atoms' shortest: Si–Zr 19.6 per nm² at 2.62–3.19 Å", "structure": {"cell_A": [[0.0, 5.605, 0.0], [-14.563, -2.803, 0.0], [0.0, 0.0, 38.4]], "symbols": "Zr Zr Zr Zr Zr Zr Zr Zr Zr Zr Zr Zr Zr Zr Zr Zr Zr Zr Zr Zr Zr Zr Zr Zr Zr Zr Zr Zr Zr Zr Zr Zr Zr Zr Zr Zr Zr Zr Zr Zr Zr Zr Zr Zr Zr Si Y Si Si Y Si Si Y Si Si Y Si Si Y Si Si Y Si Si Y Si Si Y Si Si Y Si Si Y Si Si Y Si Si Y Si Si Y Si Si Y Si Si Y Si Si Y Si Si Y Si Si Y Si Si Y Si Si Y Si", "substrate_atoms": 45, "positions_from_the_learned_potential_A": [[-11.34, 0.93, 6.76], [-12.94, 1.87, 9.18], [-11.33, 0.93, 11.79], [-12.96, 1.87, 14.37], [-11.44, 1.04, 16.96], [-8.1, 0.93, 6.76], [-9.71, 1.87, 9.18], [-8.09, 0.93, 11.79], [-9.74, 1.86, 14.32], [-8.34, 0.72, 16.95], [-9.72, -1.87, 6.76], [-11.33, -0.94, 9.18], [-9.71, -1.87, 11.79], [-11.25, -0.92, 14.39], [-9.39, 3.52, 16.89], [-4.87, 0.93, 6.76], [-6.47, 1.87, 9.18], [-4.85, 0.93, 11.79], [-6.56, 1.91, 14.35], [-5.16, 1.08, 16.91], [-6.48, 3.74, 6.76], [-8.09, -0.94, 9.18], [-6.47, 3.74, 11.79], [-8.01, -0.92, 14.32], [-6.21, 3.89, 16.95], [-1.63, 0.93, 6.76], [-3.24, 1.87, 9.18], [-1.62, 0.93, 11.79], [-3.29, 1.87, 14.34], [-1.88, 0.74, 16.89], [-3.25, 3.74, 6.76], [-4.85, 4.67, 9.18], [-3.24, 3.74, 11.79], [-4.78, -0.91, 14.36], [-3.08, 3.56, 16.95], [-12.96, -1.87, 6.76], [-14.56, -0.94, 9.18], [-12.95, -1.87, 11.79], [-0.02, 1.86, 14.44], [-12.76, -1.76, 16.93], [-0.01, 3.74, 6.76], [-1.62, 4.67, 9.18], [-0.0, 3.74, 11.79], [-1.6, 4.64, 14.33], [-14.55, 0.97, 16.99], [-11.61, -1.91, 31.64], [-11.61, 0.9, 30.55], [-14.53, 0.91, 29.37], [-13.07, 2.3, 28.16], [-13.07, -0.5, 26.96], [-13.07, 2.3, 25.85], [-11.61, -1.9, 24.67], [-11.59, 0.9, 23.54], [-14.53, 0.9, 22.36], [-13.06, 2.31, 21.24], [-13.08, -0.49, 20.13], [-13.09, 2.21, 18.93], [-2.88, 0.9, 31.64], [-2.87, 3.7, 30.55], [-5.79, 3.71, 29.37], [-4.33, -0.5, 28.16], [-4.33, 2.3, 26.96], [-4.33, -0.5, 25.85], [-2.88, 0.9, 24.67], [-2.9, 3.7, 23.53], [-5.79, 3.71, 22.32], [-4.34, -0.49, 21.13], [-4.31, 2.33, 20.02], [-4.2, -0.48, 18.78], [-14.53, 0.9, 31.64], [-14.52, -1.9, 30.55], [-2.88, 0.91, 29.37], [-1.42, 2.3, 28.16], [-1.42, 5.1, 26.96], [-1.42, 2.3, 25.85], [-14.53, 0.9, 24.67], [-14.53, -1.9, 23.55], [-2.9, 0.89, 22.34], [-1.43, 2.3, 21.2], [-1.39, 5.1, 20.09], [-1.36, 2.38, 18.88], [-8.7, 0.9, 31.64], [-8.7, 3.7, 30.55], [-11.62, -1.9, 29.37], [-10.16, -0.5, 28.16], [-10.16, 2.3, 26.96], [-10.16, -0.5, 25.85], [-8.7, 0.9, 24.67], [-8.69, 3.71, 23.52], [-11.57, -1.89, 22.35], [-10.14, -0.49, 21.14], [-10.18, 2.29, 20.04], [-10.29, -0.51, 18.79], [-5.79, 3.7, 31.64], [-5.79, 0.9, 30.55], [-8.7, 0.91, 29.37], [-7.24, 2.3, 28.16], [-7.25, -0.5, 26.96], [-7.24, 2.3, 25.85], [-5.79, 3.7, 24.67], [-5.79, 0.9, 23.52], [-8.68, 0.9, 22.33], [-7.24, 2.31, 21.13], [-7.24, -0.49, 20.02], [-7.26, 2.3, 18.78]], "relaxed_positions_A": [[-11.34, 0.93, 6.76], [-12.94, 1.87, 9.18], [-11.33, 0.93, 11.79], [-12.98, 1.89, 14.34], [-11.44, 1.0, 16.91], [-8.1, 0.93, 6.76], [-9.71, 1.87, 9.18], [-8.09, 0.93, 11.79], [-9.76, 1.85, 14.31], [-8.33, 0.77, 16.91], [-9.72, -1.87, 6.76], [-11.33, -0.94, 9.18], [-9.71, -1.87, 11.79], [-11.27, -0.91, 14.39], [-9.42, 3.57, 16.85], [-4.87, 0.93, 6.76], [-6.47, 1.87, 9.18], [-4.85, 0.93, 11.79], [-6.58, 1.91, 14.37], [-5.13, 1.06, 16.89], [-6.48, 3.74, 6.76], [-8.09, -0.94, 9.18], [-6.47, 3.74, 11.79], [-8.01, -0.91, 14.34], [-6.24, 3.86, 16.91], [-1.63, 0.93, 6.76], [-3.24, 1.87, 9.18], [-1.62, 0.93, 11.79], [-3.28, 1.87, 14.36], [-1.83, 0.75, 16.88], [-3.25, 3.74, 6.76], [-4.85, 4.67, 9.18], [-3.24, 3.74, 11.79], [-4.77, -0.91, 14.37], [-3.08, 3.6, 16.91], [-12.96, -1.87, 6.76], [-14.56, -0.94, 9.18], [-12.95, -1.87, 11.79], [-0.03, 1.89, 14.45], [-12.82, -1.78, 16.9], [-0.01, 3.74, 6.76], [-1.62, 4.67, 9.18], [0.0, 3.74, 11.79], [-1.59, 4.67, 14.3], [-14.55, 0.94, 16.96], [-11.62, -1.9, 31.58], [-11.61, 0.9, 30.49], [-14.53, 0.91, 29.31], [-13.07, 2.3, 28.1], [-13.08, -0.5, 26.9], [-13.07, 2.31, 25.79], [-11.62, -1.9, 24.61], [-11.59, 0.91, 23.5], [-14.53, 0.91, 22.32], [-13.06, 2.31, 21.21], [-13.09, -0.5, 20.13], [-13.06, 2.17, 18.92], [-2.88, 0.9, 31.58], [-2.88, 3.71, 30.49], [-5.79, 3.71, 29.31], [-4.33, -0.5, 28.1], [-4.34, 2.31, 26.9], [-4.33, -0.5, 25.79], [-2.88, 0.91, 24.61], [-2.9, 3.71, 23.49], [-5.8, 3.72, 22.29], [-4.34, -0.5, 21.13], [-4.3, 2.32, 20.06], [-4.25, -0.51, 18.8], [-14.53, 0.9, 31.58], [-14.53, -1.9, 30.49], [-2.88, 0.91, 29.31], [-1.42, 2.3, 28.1], [-1.42, 5.11, 26.9], [-1.42, 2.31, 25.79], [-14.53, 0.91, 24.61], [-14.53, -1.9, 23.51], [-2.89, 0.89, 22.31], [-1.43, 2.31, 21.19], [-1.38, 5.11, 20.1], [-1.38, 2.4, 18.89], [-8.7, 0.9, 31.58], [-8.7, 3.71, 30.49], [-11.62, -1.89, 29.31], [-10.16, -0.5, 28.1], [-10.16, 2.31, 26.9], [-10.16, -0.5, 25.79], [-8.7, 0.91, 24.61], [-8.71, 3.72, 23.49], [-11.58, -1.88, 22.31], [-10.13, -0.48, 21.14], [-10.18, 2.31, 20.06], [-10.24, -0.47, 18.82], [-5.79, 3.7, 31.58], [-5.79, 0.9, 30.49], [-8.71, 0.91, 29.31], [-7.25, 2.3, 28.1], [-7.25, -0.5, 26.9], [-7.25, 2.31, 25.79], [-5.79, 3.71, 24.61], [-5.78, 0.9, 23.48], [-8.68, 0.92, 22.3], [-7.24, 2.32, 21.13], [-7.25, -0.49, 20.03], [-7.23, 2.3, 18.79]], "largest_force_eV_per_A": 0.019}, "run_times": ["structure search with the learned potential PET-MAD and D3 (105 atoms): 123 s on 16 vCPUs (AMD EPYC).", "r²SCAN+rVV10 relaxation of a slab in our DFT code, 3 runs (45 to 105 atoms): 37 to 277 s each on 16 vCPUs (AMD EPYC, Intel Xeon).", "r²SCAN+rVV10 single point of a slab in our DFT code, 3 runs (45 to 105 atoms): 15 to 123 s each on 16 vCPUs (AMD EPYC, Intel Xeon)."]}